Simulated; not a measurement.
{"series": "Ions by the loss of OH from Si(OH)2(OMe)ₙ, in the gas", "what_changes": "the number of OMe ligands, n", "about": "These values are gathered from the members' own records, and the series may have further members that aren't given here. A pair of members is compared in the methods that have both. The methods disagree on it if two put it in opposite orders, each by more than any stated margin, and it's otherwise too close to tell if one is within that margin. Signs are counted likewise. A percentage is null where the mean size is within the margin. Agreement between methods doesn't show that they're right.", "quantities": [{"quantity": "the threshold at 0 K of dissociative attachment, with the electron on what is lost, in eV", "methods_and_checks": ["A threshold is the least energy that an electron has to bring for the parts at rest, with no barrier or resonance calculated, and a negative one means that the step gives out energy. Single points in PySCF, in a triple-zeta basis with diffuse functions (quadruple zeta for CCSD(T)), on ωB97X-D3(BJ) structures, with a shared spin–orbit shift and, unless the value is vertical, zero-point energy. A member may never have been made. Each ion has the lowest form that any start reached. Other isomers weren't searched for, and may lie lower. Thresholds of attachment aren't checked against measurements."], "members": [{"member": "e⁻ + Si(OH)2 → Si(OH) + OH⁻", "ωB97M-V": 3.71, "PBE0-D3(BJ)": 3.6, "r²SCAN-D4": 3.6, "B2GP-PLYP-D3(BJ)": 3.58, "CCSD(T)": 3.6}, {"member": "e⁻ + Si(OH)2(OMe) → Si(OH)(OMe) + OH⁻", "ωB97M-V": 1.5, "PBE0-D3(BJ)": 1.84, "r²SCAN-D4": 1.96, "B2GP-PLYP-D3(BJ)": 1.66, "CCSD(T)": 1.59}, {"member": "e⁻ + Si(OH)2(OMe)2 → Si(OH)(OMe)2 + OH⁻", "ωB97M-V": 4.22, "PBE0-D3(BJ)": 4.06, "r²SCAN-D4": 4.0, "B2GP-PLYP-D3(BJ)": 4.09, "CCSD(T)": 4.16}], "agreement": {"margin": 0.05, "all methods": {"on_each_member's_sign": {"agree": 3, "disagree": 0}, "on_each_pair's_order": {"agree": 3, "disagree": 0}}, "PBE0-D3(BJ) against ωB97M-V": {"on_each_member's_sign": {"agree": 3, "disagree": 0}, "on_each_pair's_order": {"agree": 3, "disagree": 0}, "mean_difference": 0.0233, "mean_absolute_difference_as_percent_of_the_mean_size": 6.5, "mean_absolute_difference_in_changes_between_members_as_percent_of_their_mean_size": 18.4}, "r²SCAN-D4 against ωB97M-V": {"on_each_member's_sign": {"agree": 3, "disagree": 0}, "on_each_pair's_order": {"agree": 3, "disagree": 0}, "mean_difference": 0.0433, "mean_absolute_difference_as_percent_of_the_mean_size": 8.4, "mean_absolute_difference_in_changes_between_members_as_percent_of_their_mean_size": 25.0}, "B2GP-PLYP-D3(BJ) against ωB97M-V": {"on_each_member's_sign": {"agree": 3, "disagree": 0}, "on_each_pair's_order": {"agree": 3, "disagree": 0}, "mean_difference": -0.0333, "mean_absolute_difference_as_percent_of_the_mean_size": 4.5, "mean_absolute_difference_in_changes_between_members_as_percent_of_their_mean_size": 10.7}, "CCSD(T) against ωB97M-V": {"on_each_member's_sign": {"agree": 3, "disagree": 0}, "on_each_pair's_order": {"agree": 3, "disagree": 0}, "mean_difference": -0.0267, "mean_absolute_difference_as_percent_of_the_mean_size": 2.8, "mean_absolute_difference_in_changes_between_members_as_percent_of_their_mean_size": 7.4}}}, {"quantity": "the threshold at 0 K of dissociative ionisation, in eV", "methods_and_checks": ["A threshold is the least energy that an electron has to bring for the parts at rest, with no barrier or resonance calculated, and a negative one means that the step gives out energy. Single points in PySCF, in a triple-zeta basis with diffuse functions (quadruple zeta for CCSD(T)), on ωB97X-D3(BJ) structures, with a shared spin–orbit shift and, unless the value is vertical, zero-point energy. A member may never have been made. Each ion has the lowest form that any start reached. Other isomers weren't searched for, and may lie lower. The check that follows covers only the members that are marked as within it. On 16 measured thresholds of dissociative ionisation (of halomethanes, three hydrides and three carbonyls), ωB97M-V is off by a mean of 0.25 eV (2.1%), which passes the limit of 3% that was set beforehand, as do its trends."], "members": [{"member": "e⁻ + Si(OH)2 → Si(OH)⁺ + OH + 2 e⁻", "ωB97M-V": 11.84, "PBE0-D3(BJ)": 11.95, "r²SCAN-D4": 12.02, "B2GP-PLYP-D3(BJ)": 11.9, "CCSD(T)": 12.0}, {"member": "e⁻ + Si(OH)2(OMe)2 → Si(OH)(OMe)2⁺ + OH + 2 e⁻", "ωB97M-V": 12.07, "PBE0-D3(BJ)": 12.0, "r²SCAN-D4": 12.02, "B2GP-PLYP-D3(BJ)": 12.02, "CCSD(T)": 12.17}], "agreement": {"margin": 0.05, "all methods": {"on_each_member's_sign": {"agree": 2, "disagree": 0}, "on_each_pair's_order": {"agree": 0, "disagree": 0, "too_close_to_tell": 1}}, "PBE0-D3(BJ) against ωB97M-V": {"on_each_member's_sign": {"agree": 2, "disagree": 0}, "on_each_pair's_order": {"agree": 0, "disagree": 0, "too_close_to_tell": 1}, "mean_difference": 0.02, "mean_absolute_difference_as_percent_of_the_mean_size": 0.8, "mean_absolute_difference_in_changes_between_members_as_percent_of_their_mean_size": 78.3}, "r²SCAN-D4 against ωB97M-V": {"on_each_member's_sign": {"agree": 2, "disagree": 0}, "on_each_pair's_order": {"agree": 0, "disagree": 0, "too_close_to_tell": 1}, "mean_difference": 0.065, "mean_absolute_difference_as_percent_of_the_mean_size": 1.0, "mean_absolute_difference_in_changes_between_members_as_percent_of_their_mean_size": 100.0}, "B2GP-PLYP-D3(BJ) against ωB97M-V": {"on_each_member's_sign": {"agree": 2, "disagree": 0}, "on_each_pair's_order": {"agree": 1, "disagree": 0}, "mean_difference": 0.005, "mean_absolute_difference_as_percent_of_the_mean_size": 0.5, "mean_absolute_difference_in_changes_between_members_as_percent_of_their_mean_size": 47.8}, "CCSD(T) against ωB97M-V": {"on_each_member's_sign": {"agree": 2, "disagree": 0}, "on_each_pair's_order": {"agree": 1, "disagree": 0}, "mean_difference": 0.13, "mean_absolute_difference_as_percent_of_the_mean_size": 1.1, "mean_absolute_difference_in_changes_between_members_as_percent_of_their_mean_size": 26.1}}}, {"quantity": "the threshold at 0 K of dissociative attachment, with the electron on what remains, in eV", "methods_and_checks": ["A threshold is the least energy that an electron has to bring for the parts at rest, with no barrier or resonance calculated, and a negative one means that the step gives out energy. Single points in PySCF, in a triple-zeta basis with diffuse functions (quadruple zeta for CCSD(T)), on ωB97X-D3(BJ) structures, with a shared spin–orbit shift and, unless the value is vertical, zero-point energy. A member may never have been made. Each ion has the lowest form that any start reached. Other isomers weren't searched for, and may lie lower. Thresholds of attachment aren't checked against measurements."], "members": [{"member": "e⁻ + Si(OH)2 → Si(OH)⁻ + OH", "ωB97M-V": 5.1, "PBE0-D3(BJ)": 4.67, "r²SCAN-D4": 4.63, "B2GP-PLYP-D3(BJ)": 4.98, "CCSD(T)": 4.96}, {"member": "e⁻ + Si(OH)2(OMe)2 → Si(OH)(OMe)2⁻ + OH", "ωB97M-V": 4.4, "PBE0-D3(BJ)": 4.35, "r²SCAN-D4": 4.42, "B2GP-PLYP-D3(BJ)": 4.53, "CCSD(T)": 4.51}], "agreement": {"margin": 0.05, "all methods": {"on_each_member's_sign": {"agree": 2, "disagree": 0}, "on_each_pair's_order": {"agree": 1, "disagree": 0}}, "PBE0-D3(BJ) against ωB97M-V": {"on_each_member's_sign": {"agree": 2, "disagree": 0}, "on_each_pair's_order": {"agree": 1, "disagree": 0}, "mean_difference": -0.24, "mean_absolute_difference_as_percent_of_the_mean_size": 5.1, "mean_absolute_difference_in_changes_between_members_as_percent_of_their_mean_size": 54.3}, "r²SCAN-D4 against ωB97M-V": {"on_each_member's_sign": {"agree": 2, "disagree": 0}, "on_each_pair's_order": {"agree": 1, "disagree": 0}, "mean_difference": -0.225, "mean_absolute_difference_as_percent_of_the_mean_size": 5.2, "mean_absolute_difference_in_changes_between_members_as_percent_of_their_mean_size": 70.0}, "B2GP-PLYP-D3(BJ) against ωB97M-V": {"on_each_member's_sign": {"agree": 2, "disagree": 0}, "on_each_pair's_order": {"agree": 1, "disagree": 0}, "mean_difference": 0.005, "mean_absolute_difference_as_percent_of_the_mean_size": 2.6, "mean_absolute_difference_in_changes_between_members_as_percent_of_their_mean_size": 35.7}, "CCSD(T) against ωB97M-V": {"on_each_member's_sign": {"agree": 2, "disagree": 0}, "on_each_pair's_order": {"agree": 1, "disagree": 0}, "mean_difference": -0.015, "mean_absolute_difference_as_percent_of_the_mean_size": 2.6, "mean_absolute_difference_in_changes_between_members_as_percent_of_their_mean_size": 35.7}}}]}